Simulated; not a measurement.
{"material": "amorphous Ge₃₀S₅₀Se₂₀", "nominal_atomic_percent": {"Ge": 30.0, "S": 50.0, "Se": 20.0}, "how_its_cells_were_made": "A learned potential (a NEP) cooled 6 melts of about 100 atoms (starting temperature 1200 K) at 0.7 K/ps, under 0.3 GPa, and another, PET-MAD, annealed them. VASP, in r²SCAN+rVV10 without spin, then relaxed each glass's atoms and volume at 0 K. The melts were cooled under a load, which was chosen to bring six trial glasses near their measured densities. So fast a quench leaves more disorder than a real glass has, and the composition may really crystallise or unmix.", "cell": "Number 2 of 6. One cell's values scatter about the glass's.", "atoms_in_the_cell": {"Ge": 30, "S": 50, "Se": 20}, "structure": {"method": "A learned potential's quench, last relaxed in r²SCAN+rVV10 by our DFT code.", "cubic_cell_side_angstrom": 14.308, "positions_angstrom": {"Ge": [[13.26, 2.41, 12.38], [3.64, 7.64, 14.27], [7.35, 0.23, 8.18], [11.92, 10.02, 0.91], [4.62, 6.12, 9.29], [11.91, 2.32, 1.54], [12.97, 8.65, 12.19], [6.16, 12.76, 13.82], [6.14, 7.02, 6.94], [13.68, 0.39, 9.75], [6.17, 3.12, 2.03], [10.31, 1.5, 9.1], [0.24, 5.9, 4.91], [13.64, 6.51, 7.84], [14.15, 9.59, 5.05], [8.5, 3.81, 11.14], [8.3, 4.92, 3.08], [11.05, 8.22, 9.29], [1.89, 7.12, 11.37], [11.74, 13.28, 2.1], [4.3, 0.16, 6.88], [8.01, 7.99, 4.79], [1.99, 7.42, 3.19], [10.78, 10.5, 4.04], [7.92, 0.48, 11.57], [2.11, 11.99, 6.02], [4.42, 0.88, 1.0], [6.56, 9.44, 14.19], [12.56, 11.3, 9.91], [2.85, 13.83, 3.91]], "S": [[11.89, 3.96, 11.42], [10.15, 4.01, 4.02], [5.66, 8.04, 8.88], [13.12, 7.63, 5.5], [13.82, 12.74, 8.73], [13.7, 2.75, 0.23], [4.98, 5.16, 7.31], [6.3, 0.88, 2.2], [9.55, 11.15, 8.38], [6.44, 4.11, 4.03], [12.43, 1.81, 8.56], [2.41, 6.12, 9.44], [13.26, 11.76, 1.46], [11.32, 8.85, 2.7], [10.92, 8.21, 11.53], [8.25, 6.45, 6.41], [12.52, 0.81, 3.11], [11.2, 14.02, 0.07], [8.95, 9.98, 5.23], [12.66, 9.55, 8.53], [2.68, 14.01, 1.72], [6.93, 2.42, 11.94], [5.41, 5.18, 11.15], [3.94, 7.25, 2.13], [8.16, 13.63, 13.44], [2.8, 13.09, 7.83], [6.26, 13.41, 6.62], [8.42, 7.13, 2.79], [11.4, 6.27, 8.35], [10.14, 1.43, 0.51], [6.95, 13.44, 10.11], [3.85, 11.94, 4.6], [0.43, 5.86, 2.69], [5.96, 10.92, 12.61], [4.61, 14.27, 13.27], [3.73, 1.25, 5.0], [4.44, 1.71, 8.46], [7.39, 5.77, 11.15], [6.46, 12.22, 1.68], [13.14, 0.21, 11.9], [14.0, 6.98, 11.13], [11.54, 4.32, 2.53], [13.12, 8.32, 0.07], [10.22, 4.39, 12.51], [5.74, 7.48, 13.54], [10.08, 0.92, 11.24], [10.01, 12.42, 3.21], [12.54, 11.12, 5.28], [9.49, 0.14, 7.56], [1.29, 10.05, 6.72]], "Se": [[7.98, 4.11, 0.88], [2.56, 9.66, 13.68], [2.41, 5.88, 13.32], [6.54, 2.45, 8.2], [1.03, 9.59, 2.98], [1.5, 1.42, 9.82], [13.71, 10.87, 11.93], [5.55, 10.21, 1.89], [9.27, 3.6, 8.88], [4.05, 3.22, 0.98], [0.75, 3.29, 11.06], [2.94, 9.23, 11.4], [13.64, 4.37, 6.34], [5.71, 8.47, 5.15], [8.87, 9.11, 8.85], [10.31, 11.95, 10.28], [8.83, 8.8, 14.01], [0.68, 13.34, 4.72], [2.43, 6.72, 5.39], [10.08, 10.8, 13.94]]}}, "density": {"method": "The volume that VASP's r²SCAN+rVV10 gave after the learned potential's quench.", "known_error": "It was about 4% under the measured density in 32 chalcogenide glasses and films.", "g_per_cm3": 3.04}, "thermal_conductivity": {"method": "Calculated by the harmonic theory of Allen and Feldman, in r²SCAN+rVV10 without spin, by our plane-wave PAW DFT code. That relaxed the cell's atoms again at its volume, to 0.003 eV/Å, and found its force constants by perturbation theory, at 300 eV and Γ. They were interpolated to 4×4×4 wavevectors, with the long-ranged forces of the Born charges. A mode's diffusivity sums its couplings to the others by the heat flux, and we gave that sum's delta function a Gaussian's standard deviation of 0.57 meV, which is four spacings of the lower half of the modes. The modes have Bose–Einstein statistics, and the structure is frozen at every temperature. Anharmonicity, the long free paths of sound waves, any electrons' heat and a film's interfaces are left out.", "known_error": "It usually reads low, and it failed its check on changes. For about 35 chalcogenide glasses and films at room temperature, it gave a median of about 0.75 of the measured value, and 0.6 to 1.15 for eight in ten. Most bulk selenides read about 0.7, as did Ge₂Sb₂Te₅, the best-measured film, while one laboratory's films and two Te-rich glasses mostly read high. It followed the changes among bulk Ge–Ga–Se glasses, but among like tellurides it did worse than assuming none. Other temperatures are unchecked, and many such glasses soften or crystallise below 600 K.", "at_300_k_w_per_m_k": 0.155, "along_x_y_and_z_at_300_k_w_per_m_k": [0.159, 0.146, 0.161], "by_temperature_w_per_m_k": {"100 K": 0.124, "150 K": 0.139, "200 K": 0.147, "250 K": 0.152, "300 K": 0.155, "400 K": 0.158, "500 K": 0.16, "600 K": 0.161}}, "dielectric_response": {"method": "Perturbation theory in r²SCAN+rVV10 by our DFT code, on one shifted k-point, with the ions' part from the harmonic modes at Γ. One soft mode can dominate that part in a cell.", "known_error": "These weren't checked against measurements, and defect levels in a quenched cell's gap can inflate them. In 99 chalcogenide cells the electronic constant was a median 6% above that of a method in VASP, and the static one 9%.", "electronic_dielectric_constant": 4.65, "static_dielectric_constant": 6.02, "mean_born_charges_e": {"Ge": 2.39, "S": -1.17, "Se": -0.65}}, "run_times": ["r²SCAN+rVV10 relaxation, perturbation theory with a field and Allen–Feldman sums in our DFT code (100 atoms): 857 s on 16 vCPUs (AMD EPYC)."]}